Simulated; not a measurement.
{"material": "amorphous La₀.₉Be₀.₁O₁.₄₅ on 4H-SiC", "family": "amorphous insulators on GaN and silicon carbide", "design": {"channel": "4H-SiC", "host": "La", "guest": "Be", "share": 0.1, "nitrogen": 0}, "what": "one periodic stack of partly crystallised La₀.₉Be₀.₁O₁.₄₅ and 4H-SiC(0001), with two interfaces", "formula": "Be4La32C120H24O64Si120", "method": "Quenched from the melt with the learned potential PET-MAD, and partly relaxed in r²SCAN with the channel's inner planes held. The barriers use this stack's line-up, HSE06 edges for the channel, and dielectric-dependent PBE0 edges for the vibrating glass. The channel is two mirrored halves, whose backs are capped with hydrogen and face each other across a gap.", "check_against_measurements": {"summary": "Barriers for holes were compared with 18 photoemission values from three groups, mostly of simple oxides on GaN. A change of insulator within one group's values was 0.63 eV off, against 1.03 eV for predicting no change, but among the metal oxides alone it was hardly better than predicting no change. Barriers for electrons failed the same check (1.6 eV off, no better than no change), and oxynitrides, the interface's own dipole and the other properties are unchecked.", "properties": {"barrier for holes": {"bar": "missed, with an error in a change of 0.63 eV, where 0.5 was allowed and predicting no change gives 1.03", "least_change_taken_as_resolved": "0.65 eV"}}, "failed": {"barrier for electrons": "an error in a change of 1.63 eV, against a bar of 0.50 and 1.60 for predicting no change"}}, "known_limit": "Against 12 measured cases on GaN and SiC, ten of this method's conduction edges were within about 0.8 eV, as often high as low. MgO's was about 3 eV too low, and that of an oxide of Al and Ti 1.5 eV too high. So a change in the barrier for electrons between insulators was no better than predicting none.", "caveats": ["By our own rule, a cell is partly crystallised if its cations' strongest Bragg peak is over half a perfect crystal's. Glassy ones have 0.15 to 0.4 of it, and some lie between.", "The hybrid's gaps of these glasses can miss those of real films by about 2 eV either way. Silica's is 9.9 eV against a measured 8.9 (Afanas'ev and Stesmans, 2000), and MgO's barriers on GaN are 2.3 eV for holes and 0.1 for electrons, against a measured 1.2 and 2.8 (Supardan and colleagues, 2019)."], "quench_ps": 13.8, "partly_crystallised": true, "strongest_bragg_peak_of_the_cations": 0.669, "barriers_ev": {"electrons": 0.472, "holes": 1.658}, "r2scan_gap_at_one_k_point_ev": 1.78, "largest_force_left_ev_angstrom": 0.265, "structure_from_learned_potential": {"lattice_angstrom": [[9.228, 5.328, 0.0], [-9.228, 5.328, 0.0], [0.0, 0.0, 46.295]], "sites_fractional": [["Si", 0.0045, 0.5017, 0.5915], ["Si", 0.1659, 0.8324, 0.5863], ["Si", 0.9977, 0.9955, 0.5933], ["Si", 0.169, 0.3362, 0.592], ["Si", 0.3337, 0.6708, 0.5915], ["Si", 0.3279, 0.1627, 0.593], ["Si", 0.4992, 0.5006, 0.5952], ["Si", 0.6652, 0.8349, 0.5938], ["Si", 0.4968, 0.9999, 0.5926], ["Si", 0.6676, 0.334, 0.593], ["Si", 0.8362, 0.6613, 0.5917], ["Si", 0.835, 0.1677, 0.5947], ["C", 0.1672, 0.6665, 0.5766], ["C", 0.3336, 0.0015, 0.5774], ["C", 0.1637, 0.1648, 0.579], ["C", 0.3357, 0.5027, 0.5789], ["C", 0.5012, 0.836, 0.5784], ["C", 0.4977, 0.3324, 0.58], ["C", 0.6676, 0.6666, 0.5802], ["C", 0.8331, 0.0003, 0.5797], ["C", 0.667, 0.166, 0.5797], ["C", 0.8345, 0.4967, 0.5778], ["C", 0.9978, 0.832, 0.5776], ["C", 0.0001, 0.3324, 0.5788], ["Si", 0.1667, 0.6664, 0.5365], ["Si", 0.3337, 0.0006, 0.537], ["Si", 0.1659, 0.1664, 0.5381], ["Si", 0.3343, 0.5004, 0.5381], ["Si", 0.5008, 0.834, 0.5378], ["Si", 0.4994, 0.3335, 0.5386], ["Si", 0.6662, 0.6664, 0.5386], ["Si", 0.8332, 0.0003, 0.5385], ["Si", 0.6671, 0.1665, 0.5384], ["Si", 0.8331, 0.499, 0.5375], ["Si", 0.9993, 0.8333, 0.537], ["Si", 0.9994, 0.3325, 0.538], ["C", 0.1667, 0.5, 0.5241], ["C", 0.3333, 0.8333, 0.5241], ["C", 0.1667, 1.0, 0.5241], ["C", 0.3333, 0.3333, 0.5241], ["C", 0.5, 0.6667, 0.5241], ["C", 0.5, 0.1667, 0.5241], ["C", 0.6667, 0.5, 0.5241], ["C", 0.8333, 0.8333, 0.5241], ["C", 0.6667, 1.0, 0.5241], ["C", 0.8333, 0.3333, 0.5241], ["C", 0.0, 0.6667, 0.5241], ["C", 0.0, 0.1667, 0.5241], ["Si", 0.1667, 0.5, 0.4832], ["Si", 0.3333, 0.8333, 0.4832], ["Si", 0.1667, 1.0, 0.4832], ["Si", 0.3333, 0.3333, 0.4832], ["Si", 0.5, 0.6667, 0.4832], ["Si", 0.5, 0.1667, 0.4832], ["Si", 0.6667, 0.5, 0.4832], ["Si", 0.8333, 0.8333, 0.4832], ["Si", 0.6667, 1.0, 0.4832], ["Si", 0.8333, 0.3333, 0.4832], ["Si", 0.0, 0.6667, 0.4832], ["Si", 0.0, 0.1667, 0.4832], ["C", 0.1667, 0.6667, 0.4696], ["C", 0.3333, 0.0, 0.4696], ["C", 0.1667, 0.1667, 0.4696], ["C", 0.3333, 0.5, 0.4696], ["C", 0.5, 0.8333, 0.4696], ["C", 0.5, 0.3333, 0.4696], ["C", 0.6667, 0.6667, 0.4696], ["C", 0.8333, 0.0, 0.4696], ["C", 0.6667, 0.1667, 0.4696], ["C", 0.8333, 0.5, 0.4696], ["C", 0.0, 0.8333, 0.4696], ["C", 0.0, 0.3333, 0.4696], ["Si", 0.1667, 0.6667, 0.4288], ["Si", 0.3333, 0.0, 0.4288], ["Si", 0.1667, 0.1667, 0.4288], ["Si", 0.3333, 0.5, 0.4288], ["Si", 0.5, 0.8333, 0.4288], ["Si", 0.5, 0.3333, 0.4288], ["Si", 0.6667, 0.6667, 0.4288], ["Si", 0.8333, 0.0, 0.4288], ["Si", 0.6667, 0.1667, 0.4288], ["Si", 0.8333, 0.5, 0.4288], ["Si", 0.0, 0.8333, 0.4288], ["Si", 0.0, 0.3333, 0.4288], ["C", 1.0, 0.5, 0.4153], ["C", 0.1667, 0.8333, 0.4153], ["C", 0.0, 0.0, 0.4153], ["C", 0.1667, 0.3333, 0.4153], ["C", 0.3333, 0.6667, 0.4153], ["C", 0.3333, 0.1667, 0.4153], ["C", 0.5, 0.5, 0.4153], ["C", 0.6667, 0.8333, 0.4153], ["C", 0.5, 1.0, 0.4153], ["C", 0.6667, 0.3333, 0.4153], ["C", 0.8333, 0.6667, 0.4153], ["C", 0.8333, 0.1667, 0.4153], ["Si", 1.0, 0.5, 0.3744], ["Si", 0.1667, 0.8333, 0.3744], ["Si", 0.0, 0.0, 0.3744], ["Si", 0.1667, 0.3333, 0.3744], ["Si", 0.3333, 0.6667, 0.3744], ["Si", 0.3333, 0.1667, 0.3744], ["Si", 0.5, 0.5, 0.3744], ["Si", 0.6667, 0.8333, 0.3744], ["Si", 0.5, 1.0, 0.3744], ["Si", 0.6667, 0.3333, 0.3744], ["Si", 0.8333, 0.6667, 0.3744], ["Si", 0.8333, 0.1667, 0.3744], ["C", 0.1667, 0.6667, 0.3608], ["C", 0.3333, 0.0, 0.3608], ["C", 0.1667, 0.1667, 0.3608], ["C", 0.3333, 0.5, 0.3608], ["C", 0.5, 0.8333, 0.3608], ["C", 0.5, 0.3333, 0.3608], ["C", 0.6667, 0.6667, 0.3608], ["C", 0.8333, 0.0, 0.3608], ["C", 0.6667, 0.1667, 0.3608], ["C", 0.8333, 0.5, 0.3608], ["C", 0.0, 0.8333, 0.3608], ["C", 0.0, 0.3333, 0.3608], ["H", 0.1667, 0.6667, 0.3377], ["H", 0.3333, 0.0, 0.3377], ["H", 0.1667, 0.1667, 0.3377], ["H", 0.3333, 0.5, 0.3377], ["H", 0.5, 0.8333, 0.3377], ["H", 0.5, 0.3333, 0.3377], ["H", 0.6667, 0.6667, 0.3377], ["H", 0.8333, 0.0, 0.3377], ["H", 0.6667, 0.1667, 0.3377], ["H", 0.8333, 0.5, 0.3377], ["H", 0.0, 0.8333, 0.3377], ["H", 0.0, 0.3333, 0.3377], ["Si", 0.0039, 0.5016, 0.9997], ["Si", 0.1681, 0.835, 0.9973], ["Si", 0.0003, 0.0007, 0.9991], ["Si", 0.1715, 0.3326, 0.9995], ["Si", 0.3361, 0.6663, 0.9995], ["Si", 0.3354, 0.1694, 0.9993], ["Si", 0.5028, 0.5014, 0.0107], ["Si", 0.6635, 0.834, 0.0005], ["Si", 0.4999, 0.0003, 0.9992], ["Si", 0.6689, 0.3398, 0.999], ["Si", 0.8334, 0.6693, 0.9986], ["Si", 0.8345, 0.1688, 0.9973], ["C", 0.1702, 0.6695, 0.0127], ["C", 0.3333, 0.0014, 0.0126], ["C", 0.1678, 0.1664, 0.0134], ["C", 0.3336, 0.5002, 0.0147], ["C", 0.4985, 0.8338, 0.014], ["C", 0.5014, 0.3327, 0.0149], ["C", 0.6699, 0.6702, 0.0147], ["C", 0.8331, 0.0016, 0.0127], ["C", 0.6683, 0.1701, 0.0121], ["C", 0.8361, 0.5036, 0.0129], ["C", 0.001, 0.8339, 0.0125], ["C", 0.0031, 0.3331, 0.0125], ["Si", 0.1674, 0.668, 0.0538], ["Si", 0.3326, 0.9996, 0.0537], ["Si", 0.1663, 0.166, 0.0541], ["Si", 0.3322, 0.5, 0.0556], ["Si", 0.4994, 0.8339, 0.0544], ["Si", 0.5001, 0.332, 0.0556], ["Si", 0.6684, 0.6682, 0.0556], ["Si", 0.8334, 0.001, 0.0538], ["Si", 0.6675, 0.1673, 0.0535], ["Si", 0.8342, 0.5008, 0.0539], ["Si", 0.0007, 0.8333, 0.0536], ["Si", 1.0, 0.3325, 0.0537], ["C", 0.1667, 0.5, 0.0679], ["C", 0.3333, 0.8333, 0.0679], ["C", 0.1667, 1.0, 0.0679], ["C", 0.3333, 0.3333, 0.0679], ["C", 0.5, 0.6667, 0.0679], ["C", 0.5, 0.1667, 0.0679], ["C", 0.6667, 0.5, 0.0679], ["C", 0.8333, 0.8333, 0.0679], ["C", 0.6667, 1.0, 0.0679], ["C", 0.8333, 0.3333, 0.0679], ["C", 0.0, 0.6667, 0.0679], ["C", 0.0, 0.1667, 0.0679], ["Si", 0.1667, 0.5, 0.1088], ["Si", 0.3333, 0.8333, 0.1088], ["Si", 0.1667, 1.0, 0.1088], ["Si", 0.3333, 0.3333, 0.1088], ["Si", 0.5, 0.6667, 0.1088], ["Si", 0.5, 0.1667, 0.1088], ["Si", 0.6667, 0.5, 0.1088], ["Si", 0.8333, 0.8333, 0.1088], ["Si", 0.6667, 1.0, 0.1088], ["Si", 0.8333, 0.3333, 0.1088], ["Si", 0.0, 0.6667, 0.1088], ["Si", 0.0, 0.1667, 0.1088], ["C", 0.1667, 0.6667, 0.1224], ["C", 0.3333, 0.0, 0.1224], ["C", 0.1667, 0.1667, 0.1224], ["C", 0.3333, 0.5, 0.1224], ["C", 0.5, 0.8333, 0.1224], ["C", 0.5, 0.3333, 0.1224], ["C", 0.6667, 0.6667, 0.1224], ["C", 0.8333, 0.0, 0.1224], ["C", 0.6667, 0.1667, 0.1224], ["C", 0.8333, 0.5, 0.1224], ["C", 0.0, 0.8333, 0.1224], ["C", 0.0, 0.3333, 0.1224], ["Si", 0.1667, 0.6667, 0.1632], ["Si", 0.3333, 0.0, 0.1632], ["Si", 0.1667, 0.1667, 0.1632], ["Si", 0.3333, 0.5, 0.1632], ["Si", 0.5, 0.8333, 0.1632], ["Si", 0.5, 0.3333, 0.1632], ["Si", 0.6667, 0.6667, 0.1632], ["Si", 0.8333, 0.0, 0.1632], ["Si", 0.6667, 0.1667, 0.1632], ["Si", 0.8333, 0.5, 0.1632], ["Si", 0.0, 0.8333, 0.1632], ["Si", 0.0, 0.3333, 0.1632], ["C", 1.0, 0.5, 0.1766], ["C", 0.1667, 0.8333, 0.1766], ["C", 0.0, 0.0, 0.1766], ["C", 0.1667, 0.3333, 0.1766], ["C", 0.3333, 0.6667, 0.1766], ["C", 0.3333, 0.1667, 0.1766], ["C", 0.5, 0.5, 0.1766], ["C", 0.6667, 0.8333, 0.1766], ["C", 0.5, 1.0, 0.1766], ["C", 0.6667, 0.3333, 0.1766], ["C", 0.8333, 0.6667, 0.1766], ["C", 0.8333, 0.1667, 0.1766], ["Si", 1.0, 0.5, 0.2175], ["Si", 0.1667, 0.8333, 0.2175], ["Si", 0.0, 0.0, 0.2175], ["Si", 0.1667, 0.3333, 0.2175], ["Si", 0.3333, 0.6667, 0.2175], ["Si", 0.3333, 0.1667, 0.2175], ["Si", 0.5, 0.5, 0.2175], ["Si", 0.6667, 0.8333, 0.2175], ["Si", 0.5, 1.0, 0.2175], ["Si", 0.6667, 0.3333, 0.2175], ["Si", 0.8333, 0.6667, 0.2175], ["Si", 0.8333, 0.1667, 0.2175], ["C", 0.1667, 0.6667, 0.2312], ["C", 0.3333, 0.0, 0.2312], ["C", 0.1667, 0.1667, 0.2312], ["C", 0.3333, 0.5, 0.2312], ["C", 0.5, 0.8333, 0.2312], ["C", 0.5, 0.3333, 0.2312], ["C", 0.6667, 0.6667, 0.2312], ["C", 0.8333, 0.0, 0.2312], ["C", 0.6667, 0.1667, 0.2312], ["C", 0.8333, 0.5, 0.2312], ["C", 0.0, 0.8333, 0.2312], ["C", 0.0, 0.3333, 0.2312], ["H", 0.1667, 0.6667, 0.2543], ["H", 0.3333, 0.0, 0.2543], ["H", 0.1667, 0.1667, 0.2543], ["H", 0.3333, 0.5, 0.2543], ["H", 0.5, 0.8333, 0.2543], ["H", 0.5, 0.3333, 0.2543], ["H", 0.6667, 0.6667, 0.2543], ["H", 0.8333, 0.0, 0.2543], ["H", 0.6667, 0.1667, 0.2543], ["H", 0.8333, 0.5, 0.2543], ["H", 0.0, 0.8333, 0.2543], ["H", 0.0, 0.3333, 0.2543], ["O", 0.9931, 0.9772, 0.6285], ["O", 0.4039, 0.3651, 0.9034], ["O", 0.3253, 0.6848, 0.6259], ["La", 0.8481, 0.4162, 0.8634], ["La", 0.8038, 0.9019, 0.9294], ["O", 0.8641, 0.4272, 0.8131], ["O", 0.4156, 0.2239, 0.8185], ["O", 0.753, 0.8122, 0.8539], ["O", 0.6753, 0.4371, 0.749], ["O", 0.3209, 0.746, 0.8012], ["O", 0.4723, 0.6104, 0.8196], ["O", 0.8373, 0.1745, 0.9618], ["O", 0.3491, 0.1911, 0.9647], ["La", 0.4319, 0.2161, 0.8689], ["O", 0.0498, 0.3847, 0.6845], ["O", 0.1994, 0.345, 0.9645], ["O", 0.3037, 0.2796, 0.7576], ["O", 0.6685, 0.7249, 0.7493], ["La", 0.9952, 0.856, 0.8521], ["La", 0.0452, 0.1704, 0.6608], ["O", 0.283, 0.2858, 0.692], ["La", 0.6299, 0.0089, 0.6637], ["La", 0.6338, 0.1966, 0.7338], ["O", 0.8396, 0.1694, 0.6305], ["O", 0.5958, 0.9611, 0.717], ["La", 0.4005, 0.8078, 0.927], ["O", 0.9851, 0.842, 0.9035], ["O", 0.672, 0.2385, 0.6839], ["La", 0.0721, 0.6413, 0.7984], ["La", 0.3532, 0.7985, 0.7259], ["La", 0.0398, 0.3511, 0.9302], ["Be", 0.0325, 0.1619, 0.8715], ["La", 0.8527, 0.2044, 0.7985], ["La", 0.2214, 0.8654, 0.6526], ["O", 0.8836, 0.7202, 0.7951], ["O", 0.3363, 0.0391, 0.6877], ["O", 0.5454, 0.6758, 0.9144], ["O", 0.0094, 0.1415, 0.9049], ["O", 0.6519, 0.4615, 0.8548], ["O", 0.6438, 0.9798, 0.9113], ["O", 0.0104, 0.5027, 0.9649], ["La", 0.7722, 0.7409, 0.6595], ["O", 0.8187, 0.6731, 0.9636], ["O", 0.4968, 0.9924, 0.9643], ["La", 0.2323, 0.0847, 0.7266], ["O", 0.4767, 0.9971, 0.6277], ["O", 0.0957, 0.362, 0.7876], ["La", 0.5252, 0.5891, 0.8685], ["O", 0.1484, 0.9394, 0.8016], ["Be", 0.2, 0.6643, 0.8714], ["La", 0.4144, 0.0038, 0.8001], ["O", 0.1759, 0.3427, 0.6271], ["O", 0.8544, 0.3918, 0.9125], ["O", 0.1374, 0.1152, 0.8569], ["La", 0.644, 0.4128, 0.8001], ["O", 0.3311, 0.5732, 0.7199], ["La", 0.8767, 0.448, 0.6627], ["O", 0.6329, 0.2027, 0.7854], ["O", 0.0274, 0.5166, 0.6261], ["La", 0.6915, 0.7876, 0.8001], ["O", 0.0021, 0.0037, 0.9639], ["O", 0.6424, 0.5367, 0.6906], ["O", 0.857, 0.655, 0.6263], ["O", 0.0727, 0.6683, 0.8536], ["O", 0.6372, 0.9692, 0.8136], ["O", 0.3447, 0.646, 0.9648], ["La", 0.0988, 0.4012, 0.7372], ["O", 0.636, 0.1899, 0.8685], ["O", 0.6546, 0.3542, 0.9646], ["O", 0.1659, 0.8345, 0.9617], ["La", 0.8067, 0.9634, 0.7336], ["O", 0.0074, 0.9006, 0.746], ["La", 0.4902, 0.4907, 0.7302], ["La", 0.4804, 0.2893, 0.6619], ["O", 0.981, 0.7097, 0.6844], ["O", 0.4966, 0.5013, 0.6307], ["La", 0.1884, 0.0622, 0.928], ["La", 0.6936, 0.0076, 0.8627], ["La", 0.9736, 0.6465, 0.9307], ["O", 0.3115, 0.1393, 0.6279], ["O", 0.8539, 0.1999, 0.746], ["La", 0.8831, 0.656, 0.7313], ["O", 0.6605, 0.8405, 0.6292], ["O", 0.3861, 0.0155, 0.7508], ["O", 0.0681, 0.6043, 0.7467], ["O", 0.3419, 0.7754, 0.6787], ["Be", 0.3763, 0.6838, 0.8252], ["La", 0.1893, 0.2047, 0.8033], ["La", 0.6297, 0.1834, 0.9304], ["O", 0.3506, 0.6975, 0.8584], ["Be", 0.9995, 0.8927, 0.783], ["O", 0.8466, 0.9728, 0.6855], ["La", 0.2951, 0.5384, 0.6632], ["La", 0.4638, 0.488, 0.9458], ["O", 0.3774, 0.0415, 0.9067], ["O", 0.6483, 0.8139, 0.9662], ["O", 0.9309, 0.2041, 0.8537], ["O", 0.1712, 0.6211, 0.9043], ["O", 0.9355, 0.0071, 0.7911], ["O", 0.6744, 0.3413, 0.628]]}, "structure_after_r2scan": {"lattice_angstrom": [[9.228, 5.328, 0.0], [-9.228, 5.328, 0.0], [0.0, 0.0, 46.295]], "sites_fractional": [["Si", 0.003, 0.5036, 0.5919], ["Si", 0.1647, 0.8322, 0.5811], ["Si", 0.9983, 0.9969, 0.5929], ["Si", 0.1699, 0.3368, 0.5926], ["Si", 0.3351, 0.6686, 0.5911], ["Si", 0.3278, 0.1629, 0.593], ["Si", 0.5001, 0.4998, 0.5934], ["Si", 0.666, 0.8332, 0.5936], ["Si", 0.5003, 0.9991, 0.5923], ["Si", 0.6687, 0.3342, 0.5926], ["Si", 0.8351, 0.6619, 0.5914], ["Si", 0.8356, 0.1679, 0.5948], ["C", 0.168, 0.6669, 0.5766], ["C", 0.3338, 0.0001, 0.5779], ["C", 0.1646, 0.1658, 0.579], ["C", 0.3354, 0.5016, 0.5784], ["C", 0.5018, 0.8346, 0.5784], ["C", 0.4982, 0.3309, 0.5796], ["C", 0.668, 0.6666, 0.5794], ["C", 0.8332, 0.0002, 0.5797], ["C", 0.6677, 0.1661, 0.5796], ["C", 0.8344, 0.4978, 0.5776], ["C", 0.9981, 0.8325, 0.5772], ["C", 0.001, 0.3344, 0.5795], ["Si", 0.1667, 0.6656, 0.536], ["Si", 0.3345, 0.001, 0.5365], ["Si", 0.1661, 0.1672, 0.5382], ["Si", 0.3343, 0.5002, 0.5379], ["Si", 0.5014, 0.8337, 0.5379], ["Si", 0.4993, 0.3332, 0.5384], ["Si", 0.6662, 0.6662, 0.5384], ["Si", 0.8332, 0.0007, 0.5386], ["Si", 0.6677, 0.1664, 0.5384], ["Si", 0.8327, 0.4986, 0.5376], ["Si", 0.9985, 0.8333, 0.5363], ["Si", 0.9992, 0.3326, 0.5384], ["C", 0.1667, 0.5, 0.5241], ["C", 0.3333, 0.8333, 0.5241], ["C", 0.1667, 1.0, 0.5241], ["C", 0.3333, 0.3333, 0.5241], ["C", 0.5, 0.6667, 0.5241], ["C", 0.5, 0.1667, 0.5241], ["C", 0.6667, 0.5, 0.5241], ["C", 0.8333, 0.8333, 0.5241], ["C", 0.6667, 1.0, 0.5241], ["C", 0.8333, 0.3333, 0.5241], ["C", 0.0, 0.6667, 0.5241], ["C", 0.0, 0.1667, 0.5241], ["Si", 0.1667, 0.5, 0.4832], ["Si", 0.3333, 0.8333, 0.4832], ["Si", 0.1667, 1.0, 0.4832], ["Si", 0.3333, 0.3333, 0.4832], ["Si", 0.5, 0.6667, 0.4832], ["Si", 0.5, 0.1667, 0.4832], ["Si", 0.6667, 0.5, 0.4832], ["Si", 0.8333, 0.8333, 0.4832], ["Si", 0.6667, 1.0, 0.4832], ["Si", 0.8333, 0.3333, 0.4832], ["Si", 0.0, 0.6667, 0.4832], ["Si", 0.0, 0.1667, 0.4832], ["C", 0.1667, 0.6667, 0.4696], ["C", 0.3333, 0.0, 0.4696], ["C", 0.1667, 0.1667, 0.4696], ["C", 0.3333, 0.5, 0.4696], ["C", 0.5, 0.8333, 0.4696], ["C", 0.5, 0.3333, 0.4696], ["C", 0.6667, 0.6667, 0.4696], ["C", 0.8333, 0.0, 0.4696], ["C", 0.6667, 0.1667, 0.4696], ["C", 0.8333, 0.5, 0.4696], ["C", 0.0, 0.8333, 0.4696], ["C", 0.0, 0.3333, 0.4696], ["Si", 0.1667, 0.6667, 0.4288], ["Si", 0.3333, 0.0, 0.4288], ["Si", 0.1667, 0.1667, 0.4288], ["Si", 0.3333, 0.5, 0.4288], ["Si", 0.5, 0.8333, 0.4288], ["Si", 0.5, 0.3333, 0.4288], ["Si", 0.6667, 0.6667, 0.4288], ["Si", 0.8333, 0.0, 0.4288], ["Si", 0.6667, 0.1667, 0.4288], ["Si", 0.8333, 0.5, 0.4288], ["Si", 0.0, 0.8333, 0.4288], ["Si", 0.0, 0.3333, 0.4288], ["C", 1.0, 0.5, 0.4153], ["C", 0.1667, 0.8333, 0.4153], ["C", 0.0, 0.0, 0.4153], ["C", 0.1667, 0.3333, 0.4153], ["C", 0.3333, 0.6667, 0.4153], ["C", 0.3333, 0.1667, 0.4153], ["C", 0.5, 0.5, 0.4153], ["C", 0.6667, 0.8333, 0.4153], ["C", 0.5, 1.0, 0.4153], ["C", 0.6667, 0.3333, 0.4153], ["C", 0.8333, 0.6667, 0.4153], ["C", 0.8333, 0.1667, 0.4153], ["Si", 1.0, 0.5, 0.3744], ["Si", 0.1667, 0.8333, 0.3744], ["Si", 0.0, 0.0, 0.3744], ["Si", 0.1667, 0.3333, 0.3744], ["Si", 0.3333, 0.6667, 0.3744], ["Si", 0.3333, 0.1667, 0.3744], ["Si", 0.5, 0.5, 0.3744], ["Si", 0.6667, 0.8333, 0.3744], ["Si", 0.5, 1.0, 0.3744], ["Si", 0.6667, 0.3333, 0.3744], ["Si", 0.8333, 0.6667, 0.3744], ["Si", 0.8333, 0.1667, 0.3744], ["C", 0.1667, 0.6667, 0.3608], ["C", 0.3333, 0.0, 0.3608], ["C", 0.1667, 0.1667, 0.3608], ["C", 0.3333, 0.5, 0.3608], ["C", 0.5, 0.8333, 0.3608], ["C", 0.5, 0.3333, 0.3608], ["C", 0.6667, 0.6667, 0.3608], ["C", 0.8333, 0.0, 0.3608], ["C", 0.6667, 0.1667, 0.3608], ["C", 0.8333, 0.5, 0.3608], ["C", 0.0, 0.8333, 0.3608], ["C", 0.0, 0.3333, 0.3608], ["H", 0.1667, 0.6667, 0.3377], ["H", 0.3333, 0.0, 0.3377], ["H", 0.1667, 0.1667, 0.3377], ["H", 0.3333, 0.5, 0.3377], ["H", 0.5, 0.8333, 0.3377], ["H", 0.5, 0.3333, 0.3377], ["H", 0.6667, 0.6667, 0.3377], ["H", 0.8333, 0.0, 0.3377], ["H", 0.6667, 0.1667, 0.3377], ["H", 0.8333, 0.5, 0.3377], ["H", 0.0, 0.8333, 0.3377], ["H", 0.0, 0.3333, 0.3377], ["Si", 0.0035, 0.5004, 0.0001], ["Si", 0.167, 0.8339, 0.9976], ["Si", 0.9996, 0.9998, 0.9991], ["Si", 0.1711, 0.3312, 0.9997], ["Si", 0.3353, 0.6657, 1.0], ["Si", 0.3333, 0.1672, 0.9996], ["Si", 0.5014, 0.5021, 0.012], ["Si", 0.6624, 0.835, 0.0006], ["Si", 0.4982, 0.9985, 0.9993], ["Si", 0.6676, 0.3399, 0.9988], ["Si", 0.8331, 0.6684, 0.9985], ["Si", 0.8339, 0.1683, 0.9976], ["C", 0.1692, 0.6687, 0.0129], ["C", 0.3327, 0.0005, 0.0127], ["C", 0.1668, 0.1651, 0.0136], ["C", 0.3325, 0.4993, 0.0151], ["C", 0.4979, 0.8335, 0.0143], ["C", 0.5001, 0.3335, 0.0146], ["C", 0.6689, 0.6698, 0.0144], ["C", 0.8329, 0.0013, 0.0128], ["C", 0.6667, 0.1696, 0.0119], ["C", 0.8352, 0.5025, 0.0128], ["C", 0.0, 0.8332, 0.0126], ["C", 0.0027, 0.3324, 0.0127], ["Si", 0.1674, 0.6681, 0.0537], ["Si", 0.3322, 0.9992, 0.0536], ["Si", 0.1657, 0.1654, 0.0541], ["Si", 0.3316, 0.4996, 0.0559], ["Si", 0.4993, 0.8341, 0.0544], ["Si", 0.4998, 0.3317, 0.0557], ["Si", 0.6687, 0.6685, 0.0556], ["Si", 0.8333, 0.0011, 0.0537], ["Si", 0.6674, 0.1674, 0.0533], ["Si", 0.8343, 0.5006, 0.0537], ["Si", 0.0006, 0.833, 0.0535], ["Si", 0.9999, 0.3321, 0.0537], ["C", 0.1667, 0.5, 0.0679], ["C", 0.3333, 0.8333, 0.0679], ["C", 0.1667, 1.0, 0.0679], ["C", 0.3333, 0.3333, 0.0679], ["C", 0.5, 0.6667, 0.0679], ["C", 0.5, 0.1667, 0.0679], ["C", 0.6667, 0.5, 0.0679], ["C", 0.8333, 0.8333, 0.0679], ["C", 0.6667, 1.0, 0.0679], ["C", 0.8333, 0.3333, 0.0679], ["C", 0.0, 0.6667, 0.0679], ["C", 0.0, 0.1667, 0.0679], ["Si", 0.1667, 0.5, 0.1088], ["Si", 0.3333, 0.8333, 0.1088], ["Si", 0.1667, 1.0, 0.1088], ["Si", 0.3333, 0.3333, 0.1088], ["Si", 0.5, 0.6667, 0.1088], ["Si", 0.5, 0.1667, 0.1088], ["Si", 0.6667, 0.5, 0.1088], ["Si", 0.8333, 0.8333, 0.1088], ["Si", 0.6667, 1.0, 0.1088], ["Si", 0.8333, 0.3333, 0.1088], ["Si", 0.0, 0.6667, 0.1088], ["Si", 0.0, 0.1667, 0.1088], ["C", 0.1667, 0.6667, 0.1224], ["C", 0.3333, 0.0, 0.1224], ["C", 0.1667, 0.1667, 0.1224], ["C", 0.3333, 0.5, 0.1224], ["C", 0.5, 0.8333, 0.1224], ["C", 0.5, 0.3333, 0.1224], ["C", 0.6667, 0.6667, 0.1224], ["C", 0.8333, 0.0, 0.1224], ["C", 0.6667, 0.1667, 0.1224], ["C", 0.8333, 0.5, 0.1224], ["C", 0.0, 0.8333, 0.1224], ["C", 0.0, 0.3333, 0.1224], ["Si", 0.1667, 0.6667, 0.1632], ["Si", 0.3333, 0.0, 0.1632], ["Si", 0.1667, 0.1667, 0.1632], ["Si", 0.3333, 0.5, 0.1632], ["Si", 0.5, 0.8333, 0.1632], ["Si", 0.5, 0.3333, 0.1632], ["Si", 0.6667, 0.6667, 0.1632], ["Si", 0.8333, 0.0, 0.1632], ["Si", 0.6667, 0.1667, 0.1632], ["Si", 0.8333, 0.5, 0.1632], ["Si", 0.0, 0.8333, 0.1632], ["Si", 0.0, 0.3333, 0.1632], ["C", 1.0, 0.5, 0.1766], ["C", 0.1667, 0.8333, 0.1766], ["C", 0.0, 0.0, 0.1766], ["C", 0.1667, 0.3333, 0.1766], ["C", 0.3333, 0.6667, 0.1766], ["C", 0.3333, 0.1667, 0.1766], ["C", 0.5, 0.5, 0.1766], ["C", 0.6667, 0.8333, 0.1766], ["C", 0.5, 1.0, 0.1766], ["C", 0.6667, 0.3333, 0.1766], ["C", 0.8333, 0.6667, 0.1766], ["C", 0.8333, 0.1667, 0.1766], ["Si", 1.0, 0.5, 0.2175], ["Si", 0.1667, 0.8333, 0.2175], ["Si", 0.0, 0.0, 0.2175], ["Si", 0.1667, 0.3333, 0.2175], ["Si", 0.3333, 0.6667, 0.2175], ["Si", 0.3333, 0.1667, 0.2175], ["Si", 0.5, 0.5, 0.2175], ["Si", 0.6667, 0.8333, 0.2175], ["Si", 0.5, 1.0, 0.2175], ["Si", 0.6667, 0.3333, 0.2175], ["Si", 0.8333, 0.6667, 0.2175], ["Si", 0.8333, 0.1667, 0.2175], ["C", 0.1667, 0.6667, 0.2312], ["C", 0.3333, 0.0, 0.2312], ["C", 0.1667, 0.1667, 0.2312], ["C", 0.3333, 0.5, 0.2312], ["C", 0.5, 0.8333, 0.2312], ["C", 0.5, 0.3333, 0.2312], ["C", 0.6667, 0.6667, 0.2312], ["C", 0.8333, 0.0, 0.2312], ["C", 0.6667, 0.1667, 0.2312], ["C", 0.8333, 0.5, 0.2312], ["C", 0.0, 0.8333, 0.2312], ["C", 0.0, 0.3333, 0.2312], ["H", 0.1667, 0.6667, 0.2543], ["H", 0.3333, 0.0, 0.2543], ["H", 0.1667, 0.1667, 0.2543], ["H", 0.3333, 0.5, 0.2543], ["H", 0.5, 0.8333, 0.2543], ["H", 0.5, 0.3333, 0.2543], ["H", 0.6667, 0.6667, 0.2543], ["H", 0.8333, 0.0, 0.2543], ["H", 0.6667, 0.1667, 0.2543], ["H", 0.8333, 0.5, 0.2543], ["H", 0.0, 0.8333, 0.2543], ["H", 0.0, 0.3333, 0.2543], ["O", 0.9943, 0.9762, 0.6276], ["O", 0.4124, 0.3562, 0.9044], ["O", 0.3212, 0.6761, 0.6255], ["La", 0.8572, 0.416, 0.8647], ["La", 0.8057, 0.8894, 0.9301], ["O", 0.8638, 0.4235, 0.8146], ["O", 0.4212, 0.2316, 0.8179], ["O", 0.7632, 0.8096, 0.8548], ["O", 0.673, 0.4347, 0.7486], ["O", 0.3382, 0.7522, 0.8039], ["O", 0.4821, 0.6076, 0.8208], ["O", 0.8367, 0.1751, 0.9621], ["O", 0.3485, 0.1883, 0.9649], ["La", 0.4394, 0.2118, 0.8688], ["O", 0.0511, 0.3659, 0.6856], ["O", 0.2011, 0.3422, 0.9648], ["O", 0.2722, 0.2874, 0.7561], ["O", 0.6764, 0.7219, 0.7509], ["La", 0.0047, 0.8509, 0.8516], ["La", 0.0553, 0.161, 0.6608], ["O", 0.2738, 0.2438, 0.6903], ["La", 0.6374, 0.9974, 0.6644], ["La", 0.6455, 0.1972, 0.7347], ["O", 0.8393, 0.1707, 0.6305], ["O", 0.6038, 0.9637, 0.7179], ["La", 0.4099, 0.7963, 0.928], ["O", 0.9894, 0.8352, 0.9036], ["O", 0.6452, 0.2263, 0.6839], ["La", 0.0912, 0.6135, 0.7997], ["La", 0.3495, 0.8026, 0.7234], ["La", 0.0407, 0.3453, 0.9312], ["Be", 0.0414, 0.1598, 0.8721], ["La", 0.8559, 0.2027, 0.7996], ["La", 0.2441, 0.8434, 0.6489], ["O", 0.9022, 0.7299, 0.7968], ["O", 0.253, 0.9286, 0.6929], ["O", 0.558, 0.6628, 0.9163], ["O", 0.0094, 0.1347, 0.905], ["O", 0.6582, 0.4581, 0.8557], ["O", 0.6466, 0.9726, 0.9117], ["O", 0.0103, 0.4996, 0.9652], ["La", 0.764, 0.7258, 0.6607], ["O", 0.8174, 0.6713, 0.9634], ["O", 0.4936, 0.988, 0.9643], ["La", 0.2323, 0.077, 0.7285], ["O", 0.4806, 0.9941, 0.6275], ["O", 0.097, 0.3879, 0.7903], ["La", 0.5377, 0.5873, 0.8697], ["O", 0.1665, 0.9662, 0.7995], ["Be", 0.2073, 0.6592, 0.8727], ["La", 0.4191, 0.0061, 0.7999], ["O", 0.181, 0.3438, 0.6277], ["O", 0.8523, 0.3855, 0.9137], ["O", 0.1469, 0.1121, 0.858], ["La", 0.6515, 0.4148, 0.8017], ["O", 0.3305, 0.5714, 0.7188], ["La", 0.8783, 0.418, 0.6629], ["O", 0.6384, 0.2031, 0.7862], ["O", 0.0275, 0.5327, 0.6262], ["La", 0.7029, 0.7903, 0.8017], ["O", 0.0023, 0.0022, 0.9639], ["O", 0.5522, 0.5371, 0.6853], ["O", 0.8573, 0.6633, 0.6257], ["O", 0.0839, 0.6663, 0.854], ["O", 0.6465, 0.9684, 0.815], ["O", 0.3423, 0.6424, 0.9656], ["La", 0.1094, 0.3946, 0.7377], ["O", 0.6436, 0.1864, 0.8678], ["O", 0.6491, 0.3553, 0.9643], ["O", 0.1635, 0.8326, 0.962], ["La", 0.8104, 0.9601, 0.7339], ["O", 0.0093, 0.9039, 0.7467], ["La", 0.4911, 0.4975, 0.7328], ["La", 0.4856, 0.2993, 0.6599], ["O", 0.8894, 0.6216, 0.6885], ["O", 0.4985, 0.499, 0.6287], ["La", 0.1905, 0.0554, 0.9279], ["La", 0.7085, 0.0096, 0.8639], ["La", 0.9791, 0.6435, 0.9316], ["O", 0.3145, 0.1373, 0.6278], ["O", 0.8624, 0.1972, 0.7473], ["La", 0.8949, 0.6526, 0.7368], ["O", 0.6596, 0.8332, 0.629], ["O", 0.4001, 0.0228, 0.7502], ["O", 0.0892, 0.6117, 0.7477], ["O", 0.3915, 0.786, 0.6755], ["Be", 0.392, 0.6865, 0.8273], ["La", 0.193, 0.2094, 0.8049], ["La", 0.6313, 0.1768, 0.9311], ["O", 0.3592, 0.6909, 0.8605], ["Be", 0.0096, 0.9002, 0.7839], ["O", 0.8436, 0.9622, 0.685], ["La", 0.3331, 0.5394, 0.6637], ["La", 0.4742, 0.4658, 0.9466], ["O", 0.382, 0.0407, 0.9063], ["O", 0.6477, 0.8197, 0.9663], ["O", 0.946, 0.2074, 0.8535], ["O", 0.1718, 0.6115, 0.9052], ["O", 0.9407, 0.0107, 0.7923], ["O", 0.6773, 0.3428, 0.6276]]}, "definitions": "The barrier for holes is the channel's valence edge less the insulator's, and that for electrons is the insulator's conduction edge less the channel's. By our own rule, the glass's valence edge passes over one filled level for every 20 anions, which in oxides usually puts it 0.2 to 0.7 eV under the highest, and with nitrogen can put it further. Its conduction edge passes over up to as many empty levels that are spread over fewer than ten atoms.", "run_times": ["r²SCAN and HSE06 on the channel's crystal (8 atoms): 8 s on 16 vCPUs (Intel Xeon).", "melt, quench and vibrations of the glass with PET-MAD, 6 runs (93 atoms): 639 to 1,946 s each on 4 vCPUs (AMD EPYC, Intel Xeon).", "r²SCAN relaxation of the glass in the DFT code, 6 runs (93 atoms): 213 to 962 s each on 16 vCPUs (AMD EPYC).", "levels of the glass in the DFT code, once with HSE06 and twice with dielectric-dependent PBE0, 6 runs (93 atoms): 287 to 859 s each on 16 vCPUs (AMD EPYC, Intel Xeon).", "melt and quench of the insulator on the channel with PET-MAD, 10 runs (268 atoms): 669 to 3,653 s each on 16 vCPUs (AMD EPYC, Intel Xeon).", "r²SCAN relaxation of the stack in the DFT code, 10 runs (364 atoms): 246 to 548 s each on 16 vCPUs (AMD EPYC, Intel Xeon)."]}